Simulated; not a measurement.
{"formula": "La2SnBi5", "space_group": "Cmmm", "property": "optical response and colour of a metal", "method": {"name": "r²SCAN+rVV10", "program": "dft", "known_error": "In our tests on 21 metals, its reflectance near 633 nm missed the measured one by 4 percentage points in the median, but by 19 to 28 in copper, TiN and AuAl₂, and in an earlier test by 38 in VN."}, "notes": ["The spectrum is that of independent particles, without local fields or spin–orbit coupling. The free electrons' damping isn't calculated, but taken as 0.1 eV. The transitions between bands are smeared by 0.1 eV, and their lifetimes, which would smooth peaks and dips, are left out.", "A reflectance is a flat surface's at normal incidence, and the colour is that of its mirror reflection in daylight. They and ε are means over polarisations. The film is free-standing and has that mean ε, and the sunlight is AM1.5G. The sphere is far smaller than the wavelength, and a value for a range is a mean over photon energy.", "r²SCAN+rVV10 misplaces the f levels of La, so the transitions from or to them are unreliable.", "The lowest plasmon is taken as the first energy at which ε₁ rises through zero with an ε₂ under 2, or under 5 if that zero is sharp. The strongest peak of energy loss can lie far higher. Over 8 eV ε₁ often grazes zero, so the plasmon can be many eV wide, and another zero could have counted. Its energy hasn't been tested against measurement."], "values": {"unscreened_plasma_energy_of_free_electrons_eV": 5.83, "least_unscreened_plasma_energy_over_polarisations_eV": 5.72, "polarisation_of_plasmon_and_onset": "none, as they are those of the mean ε", "lowest_plasmon_eV": 13.42, "interband_onset_eV": null, "reflectance_percent": {"450 nm": 63, "550 nm": 66, "633 nm": 69, "650 nm": 69}, "permittivity_at_633_nm": {"ε1": -14, "ε2": 24}, "interband_ε2": {"0.5 eV": 103, "0.75 eV": 62, "1 eV": 45, "1.25 eV": 31, "1.5 eV": 28, "2 eV": 22, "3 eV": 15, "5 eV": 6.3}, "plasmonic_quality_−ε1/ε2_at_633_nm": 0.58, "colour_CIELAB": {"L*": 85, "a*": 1, "b*": 3, "C*": 3}, "sunlight_absorbed_by_an_opaque_piece_percent": 28, "daylight_through_a_10_nm_film_percent": 20, "width_of_hyperbolic_range_eV": 0.0, "absorption_of_a_small_sphere_in_water_um2_per_um3": {"400 to 700 nm": 13, "700 to 1350 nm": 3.5}, "mean_interband_ε2_from_800_to_2500_nm": 49}, "structure": {"cell": {"a": 9.734, "b": 9.866, "c": 5.044}, "sites": [["La", "4i", 0, 0.2484, 0], ["Sn", "2c", 0.5, 0, 0.5], ["Bi", "2d", 0, 0, 0.5], ["Bi", "4f", 0.25, 0.25, 0.5], ["Bi", "4g", 0.2563, 0, 0]], "relaxed_in": "r²SCAN+rVV10", "starting_structure": "a calculated one from the Alexandria database"}, "ground_state": {"method": "r²SCAN+rVV10", "program": "dft", "energy_above_hull_meV_per_atom": 44, "magnetic_order": "none"}, "notes_on_the_results": {"notes": ["The free electrons' plasma energy is 5.83 eV (5.7 along a, 5.9 along b and 5.9 along c). With the transitions between bands, the lowest plasmon lies at 13.42 eV, where the mean ε₁ rises through zero and ε₂, with the free electrons' part, is 0.64.", "The mean ε₂ of the transitions between bands is already over 1 at 0.3 eV, the lowest energy that is looked at, so no onset is given. A clear window, in which it stays under 1 just above the plasmon, is looked for only where the plasmon lies under 5 eV.", "The absorption of a small sphere of it in water has no strong, clear peak between 0.5 and 5 eV, but rises to 84 μm² per μm³ by 5 eV. The sphere's plasmon needs ε₁ near −3.5 and a small ε₂."]}, "run_times": {"this_property": ["r²SCAN+rVV10 single point with independent-particle optics (8 atoms, 250 k-points, 148 bands, k·p interpolation between the k-points): 1.8 min on 4 vCPUs (AMD EPYC)."]}}